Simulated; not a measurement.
{"formula": "Fe2GeO4", "space_group": "I4_1/a", "property": "the gap in a hybrid made for molecules, with unscreened exchange at long range", "method": {"name": "a long-range corrected hybrid, starting from the crystal as relaxed in r²SCAN+U (U = 2.5 eV on Fe)", "program": "dft", "settings": {"hybrid": "CAM-B3LYP"}, "run_in": "CAM-B3LYP", "as_run": ["The DFT code calculated the crystal as relaxed in r²SCAN+U, with no atom moved and in its magnetic order, in CAM-B3LYP, which has 19% exact exchange at short range and 65% at long range, with parameters fitted to molecules."], "in_general": "CAM-B3LYP (Yanai et al., 2004) and LC-ωPBE (Vydrov and Scuseria, 2006) lack a crystal's screening. Spin–orbit coupling and zero-point motion are left out. Allowing for those, in our tests CAM-B3LYP's gaps were 1 to 3 eV too wide in semiconductors and main-group oxides, and LC-ωPBE's 4 to 5, reaching 5 and 7 with partly filled d shells. CAM-B3LYP was within about 1 eV in alkali halides and alkaline-earth fluorides. The DFT code gives the levels and the moments. Our own scripts find the band edges, taking levels between the k-mesh's points from a like hybrid of shorter range."}, "notes": ["The DFT code calculated the crystal as relaxed in r²SCAN+U, with no atom moved and in its magnetic order, in CAM-B3LYP, which has 19% exact exchange at short range and 65% at long range, with parameters fitted to molecules."], "values": {"band_gap_by_CAM-B3LYP_in_eV": 5.62}, "structure": {"origin_choice": 2, "cell": {"a": 5.953, "c": 8.469}, "sites": [["Fe", "8c", 0, 0, 0], ["Ge", "4b", 0, 0.25, 0.625], ["O", "16f", 0.0054, 0.0062, 0.7463]], "relaxed_in": "r²SCAN+U (U = 2.5 eV on Fe)", "starting_structure": "a measured one from the Crystallography Open Database"}, "notes_on_the_results": {"notes": ["Band gap (CAM-B3LYP): 5.62 eV, indirect. The least direct gap is 5.63 eV. That is in the zone of the magnetic cell, which is twice as large as the crystal's primitive cell and folds its bands. That is from a start with the d or f orbitals filled another way, which ends 139 meV per atom below the usual start, with no atom moved. r²SCAN+U's own gap is 1.65 eV, and direct.", "Moments in CAM-B3LYP: Fe 3.48 (3.47 before) μB, with a net moment of 0.00 μB per formula unit."]}, "run_times": {"this_calculation": ["CAM-B3LYP single point, 2 runs (28 atoms, 30 k-points, spin-polarised): 11 to 44 min each on 16 vCPUs.", "The DFT code, double-range-separated hybrid single point with band energies, 2 runs (28 atoms, 30 k-points, bands at 5 k-points, spin-polarised): 38 to 43 min each on 16 vCPUs (Intel Xeon).", "PBEsol+U single point (28 atoms, 8 k-points, spin-polarised): 19 s on 4 vCPUs (Intel Xeon).", "PBEsol+U single point (28 atoms, 8 k-points, spin-polarised): 6 s on 16 vCPUs (Intel Xeon).", "PBEsol+U search for the lowest filling of the orbitals (28 atoms, 8 k-points, spin-polarised, light settings): 2.4 min on 4 vCPUs (Intel Xeon).", "Together these used 36 vCPU-hours."]}}